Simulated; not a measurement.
{"formula": "Ce6RuBr10", "space_group": "P-1", "property": "electric field gradients and quadrupole couplings", "method": {"name": "r²SCAN+U (U = 1 eV on Ce)", "program": "dft", "known_error": "In our tests on 74 crystals, none a known magnet or with a U, 83 quadrupole couplings lay typically 10% from the measured ones, but small ones can be far off, and in four salts with nearly degenerate d orbitals Fe's Mössbauer splittings were mostly 1.6 to 3 times too large."}, "notes": ["The gradients are for atoms at rest. Vzz is the tensor's principal value of largest size. A coupling is the size of eQVzz/h, for the isotope's tabulated quadrupole moment Q (Stone, IAEA, INDC(NDS)-0833, 2021). A site's number counts its element's sites in the structure's order.", "Spin–orbit coupling is left out, which can move the gradients at and beside Ce. In our tests it moved some heavy elements' by next to nothing, and Bi's in Bi₂Se₃ by over half.", "The gradients are those of the magnetic state, whose order, uneven filling of the orbitals or slight distortion can give a site a gradient or an asymmetry that the structure's symmetry forbids. Where it makes a site's atoms differ, the largest is given. An NQR line leaves out the hyperfine field of that order, which would split it.", "The remaining notes are on the crystal's structure and ground state.", "r²SCAN+U can choose the wrong magnetic order, or give one to a crystal that really has none."], "caution": "Some of these results are doubtful; see the notes after them.", "values": {"sites": {"Ce1": {"Vzz_1e21_V_per_m2": null}, "Ce2": {"Vzz_1e21_V_per_m2": null}, "Ce3": {"Vzz_1e21_V_per_m2": null}, "Ru": {"Vzz_1e21_V_per_m2": -22.5, "asymmetry": 0.12, "isotope": "101Ru", "quadrupole_coupling_size_MHz": 250, "highest_NQR_line_MHz": 74.9}, "Br1": {"Vzz_1e21_V_per_m2": -8.82, "asymmetry": 0.97, "isotope": "79Br", "quadrupole_coupling_size_MHz": 65.8, "highest_NQR_line_MHz": 37.7}, "Br2": {"Vzz_1e21_V_per_m2": 2.81, "asymmetry": 0.09, "Vzz_axis": "at 66° to its shortest bond (to Ce)", "isotope": "79Br", "quadrupole_coupling_size_MHz": 20.9, "highest_NQR_line_MHz": 10.5}, "Br3": {"Vzz_1e21_V_per_m2": -9.02, "asymmetry": 0.81, "Vzz_axis": "at 86° to its shortest bond (to Ce)", "isotope": "79Br", "quadrupole_coupling_size_MHz": 67.4, "highest_NQR_line_MHz": 37.2}, "Br4": {"Vzz_1e21_V_per_m2": -4.72, "asymmetry": 0.2, "Vzz_axis": "at 89° to its shortest bond (to Ce)", "isotope": "79Br", "quadrupole_coupling_size_MHz": 35.2, "highest_NQR_line_MHz": 17.7}, "Br5": {"Vzz_1e21_V_per_m2": 4.92, "asymmetry": 0.94, "Vzz_axis": "towards a neighbouring Ce", "isotope": "79Br", "quadrupole_coupling_size_MHz": 36.7, "highest_NQR_line_MHz": 20.9}}}, "structure": {"cell": {"a": 7.762, "b": 9.489, "c": 9.501, "alpha": 109.51, "beta": 106.89, "gamma": 97.38}, "sites": [["Ce", "2i", 0.0257, 0.903, 0.7016], ["Ce", "2i", 0.1264, 0.759, 0.0481], ["Ce", "2i", 0.3827, 0.2011, 0.1534], ["Ru", "1a", 0, 0, 0], ["Br", "2i", 0.0904, 0.8293, 0.3715], ["Br", "2i", 0.1919, 0.6388, 0.7341], ["Br", "2i", 0.2555, 0.4618, 0.0832], ["Br", "2i", 0.3649, 0.283, 0.4713], ["Br", "2i", 0.4501, 0.0782, 0.8254]], "relaxed_in": "r²SCAN+U (U = 1 eV on Ce)", "starting_structure": "a guess, made by putting other elements into another crystal's structure, and relaxing or resizing it with learned potentials"}, "ground_state": {"method": "r²SCAN+U", "program": "dft", "energy_above_hull_meV_per_atom": 0, "magnetic_order": "antiferromagnetic", "kind_of_order_is_decided_in_this_method": false}, "notes_on_the_results": {"notes": ["In 10²¹ V/m², Vzz comes out as +2.16 (asymmetry 0.44) at Ce1, +3.6 (asymmetry 0.19) at Ce2 and −9.02 (asymmetry 0.52) at Ce3. That isn't given as a value, since the f shell may be partly filled, and this calculation can't be relied on for which of its orbitals are filled.", "By Löwdin's projections, Br1's p orbital along the axis of Vzz holds 1.88 electrons, and the two across it 1.77 each on average; Br3's p orbital along the axis of Vzz holds 1.87 electrons, and the two across it 1.77 each on average; Br5's p orbital along the axis of Vzz holds 1.75 electrons, and the two across it 1.81 each on average. These counts move charge from anions to cations, so they compare only between sites with like neighbours, and to about 0.03 electron. In our tests an imbalance of under 0.2 electron followed the gradient poorly.", "Where the asymmetry is near 1, Vzz's sign and axis say little.", "The remaining notes are on the crystal's structure and ground state.", "One compound that might be among its lowest competing phases, Ce₃RuBr₃ (structure by analogy, space group P2_1/m, with 14 atoms in its primitive cell), went uncalculated, so the energy above the hull may be too low.", "The magnetic order is undecided, since the lowest states are too close to rank with confidence.", "The gap depends on the order: in r²SCAN+U and on the same k-points, another state, with a net moment of 8.0 μB per formula unit, has a gap that is 0.08 eV narrower.", "The electrons with a U may settle in several states, and this is the lowest that a search found in this cell.", "The crystal has moments on Ru, which has no U, and in our tests on such compounds the gap in r²SCAN+U was typically a third of HSE06's.", "The ground state leaves out spin–orbit coupling, which is strong on Ru, and can change or remove the moments, and with them the order and any gap."]}, "run_times": {"this_property": ["r²SCAN+U single point with electric field gradients (34 atoms, 48 k-points, spin-polarised): 19 min on 16 vCPUs (Intel Xeon).", "r²SCAN+U single point (34 atoms, 48 k-points, spin-polarised): 5.4 min on 16 vCPUs (AMD EPYC).", "Together these used 6.6 vCPU-hours."]}}